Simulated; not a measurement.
{"formula": "WMnRu2", "space_group": "Fm-3m", "property": "magnetic ground state among collinear orders", "method": {"name": "r²SCAN", "program": "dft", "known_error": "On metals of V to Ni other than oxides and halides in our tests, it told rightly whether a magnet has a net moment or is an antiferromagnet in 82 of 96, made strong magnets' net moments 14% too large on average, and gave moments to 13 of 22 that have no magnetic order. Its competing phases and elements may have used any of our builds. Put on one zero, their energies agreed within 0.13 meV per atom in nine of ten, but about one magnetic run in fifty ended in another state."}, "notes": ["The moments are spins alone, and a site's is that within a sphere whose radius is about 0.4 of its atom's shortest bond.", "The values with spin–orbit coupling rest on a further run, with no atom moved and the spins started along c. All the others leave it out.", "Moments that are too large can reverse the polarisation's sign, as they do in iron.", "In our tests r²SCAN made most magnetic metals' net moments too large, a few by over half. A weak moment can be several times too large, and even a large one may not be real."], "caution": "Some of these results are doubtful; see the notes after them.", "values": {"magnetic_order": "ferromagnetic", "kind_of_order_is_decided_in_this_method": true, "net_moment_μB_per_formula_unit": 4.76, "magnetisation_T": 0.97, "site_moments_μB": {"Mn": 3.87, "Ru": 0.42}, "spin_polarisation_at_fermi_level_percent": -1, "with_spin_orbit": {"sizes_of_spin_moments_μB": {"Mn": 3.87, "Ru": 0.41}, "net_spin_moment_μB_per_formula_unit": 4.76}, "without_it_on_the_same_k_points": {"sizes_of_spin_moments_μB": {"Mn": 3.87, "Ru": 0.42}, "net_spin_moment_μB_per_formula_unit": 4.76}, "list_of_orders": [{"order": "parallel spins", "energy_meV_per_magnetic_atom": 0}, {"order": "spins opposed in 1/4 of the Mn–Mn pairs at 4.33 Å and half at 6.12 Å", "energy_meV_per_magnetic_atom": 9.8}, {"order": "spins opposed in half of the Mn–Mn pairs at 4.33 Å and all at 6.12 Å", "energy_meV_per_magnetic_atom": 45}, {"order": "spins opposed in 2/3 of the Mn–Mn pairs at 4.33 Å and 1/3 at 6.12 Å", "energy_meV_per_magnetic_atom": 75}]}, "structure": {"cell": {"a": 6.122}, "sites": [["W", "4a", 0, 0, 0], ["Mn", "4b", 0.5, 0.5, 0.5], ["Ru", "8c", 0.25, 0.25, 0.25]], "relaxed_in": "r²SCAN", "starting_structure": "a calculated one from the Alexandria database"}, "ground_state": {"method": "r²SCAN", "program": "dft", "energy_above_hull_meV_per_atom": 0}, "notes_on_the_results": {"notes": ["By their coarse meshes of k-points, the list's energies can be several meV off.", "The polarisation is averaged over about 0.1 eV, and is negative since it favours the minority spin.", "This is the lowest state found from six collinear starts. The list's distances and energies, per Mn, are from rougher runs with fewer k-points, on the structure relaxed from parallel spins. With the two compared states relaxed and with the full k-points, the best other state lies 6.0 meV per Mn higher. The best other state turns over less often than the simplest orders do, as with two layers up and two down, or unevenly, as with one spin in four. Against parallel spins, the lowest of the simplest lies at +46 meV per Mn with the full k-points. The list leaves out further states, from +94 up."]}}